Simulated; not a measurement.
{"formula": "Pb2SmAl3O8", "space_group": "Pn-3m", "property": "electronic permittivity and Born charges", "method": {"name": "HSE06 perturbation theory, with the ions held, on the structure from r²SCAN", "program": "our DFT code", "known_error": "In our tests of HSE06 on 19 crystals without moments, the electronic permittivity was typically 2% from the measured one, and at worst 35% too low, but no tested crystal had 4f in the core."}, "notes": ["The indices and the reflectance, at normal incidence, hold well below the gap and above the vibrations, and the polarisability is by Clausius and Mossotti's relation.", "Tensors have x along a and y in the plane of a and b, and a Born tensor is that of the atom at its site's listed position, with a row for each direction of the field. An element's sites are numbered in the structure's order.", "The structure's stability wasn't tested in HSE06.", "The values leave out spin–orbit coupling.", "The remaining notes are on the crystal's structure and ground state.", "Sm is calculated as trivalent, with its 4f electrons held in the core, so their moment and levels are left out. Its PAW file is pslibrary's, regenerated with an added f projector that was set by agreement with VASP.", "Sm's empty 4f level may really lie below the conduction band, and narrow the gap.", "The gap in r²SCAN is usually too narrow, unless a real 4f level lies inside it.", "With spin–orbit coupling a gap in r²SCAN is usually too narrow, so it needn't be nearer the real one than the gap without.", "The ground state's values with spin–orbit coupling are our DFT code's without it, plus the changes that VASP finds in r²SCAN, since our DFT code can't add it with our PAW files that hold 4f electrons in the core."], "caution": "Some of these results are doubtful; see the notes after them.", "structure": {"origin_choice": 2, "cell": {"a": 9.506}, "sites": [["Pb", "8e", 0.3832, 0.3832, 0.3832], ["Sm", "4b", 0, 0, 0], ["Al", "12f", 0.5, 0.25, 0.75], ["O", "8e", 0.1404, 0.1404, 0.1404], ["O", "24k", 0.0928, 0.0928, 0.7642]], "relaxed_in": "r²SCAN", "starting_structure": "a measured one from the Crystallography Open Database"}, "values": {"electronic_permittivity": 3.48, "refractive_index": 1.86, "principal_refractive_indices": [1.864, 1.864, 1.864], "birefringence": 0.0, "reflectance_below_the_gap": 0.091, "electronic_polarisability_Å3_per_formula_unit": 23.2, "electronic_permittivity_tensor": [[3.48, 0, 0], [0, 3.48, 0], [0, 0, 3.48]], "born_charges_e": [{"site": "Pb", "mean": 2.69, "tensor": [[2.69, 0.49, 0.49], [0.49, 2.69, 0.49], [0.49, 0.49, 2.69]]}, {"site": "Sm", "mean": 4.01, "tensor": [[4.01, 0.41, 0.41], [0.41, 4.01, 0.41], [0.41, 0.41, 4.01]]}, {"site": "Al", "mean": 2.6, "tensor": [[1.97, 0, 0], [0, 2.92, 0.24], [0, 0.24, 2.92]]}, {"site": "O1", "mean": -2.53, "tensor": [[-2.53, -0.2, -0.2], [-0.2, -2.53, -0.2], [-0.2, -0.2, -2.53]]}, {"site": "O2", "mean": -2.02, "tensor": [[-2.02, 0.27, 0.09], [0.27, -2.02, 0.09], [0.16, 0.16, -2.02]]}]}, "ground_state": {"method": "r²SCAN", "program": "our DFT code", "energy_above_hull_meV_per_atom": 18, "magnetic_order_without_4f_moments": "none"}, "notes_on_the_results": {"notes": ["The field's k-mesh was a little too coarse. So HSE06's response is corrected by two thirds of the change that r²SCAN shows from that mesh to a converged one, since HSE06's electronic permittivity changed by about that share in our tests. Uncorrected, the mean electronic permittivity is 3.45.", "The remaining notes are on the crystal's structure and ground state.", "The ground state's band edges weren't searched for again with spin–orbit coupling, so its gap with that may be too wide."]}, "run_times": {"this_property": ["Our DFT code, HSE06 single point (56 atoms, 4 k-points): 2.2 min on 16 vCPUs (AMD EPYC).", "Our DFT code, HSE06 DFPT permittivity and Born charges with their ground state (56 atoms, 4 k-points): 7.3 min on 32 vCPUs (Intel Xeon).", "Our DFT code, r²SCAN DFPT permittivity and Born charges with their ground state, 2 runs (56 atoms): 72 s (4 k-points) and 2.5 min (3×3×3 k-mesh) on 16 vCPUs (AMD EPYC).", "Together these used 5.5 vCPU-hours."]}}